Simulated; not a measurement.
{"formula": "TlTcH2Br8", "space_group": "C2/m", "property": "altermagnetism and spin splitting", "method": {"name": "r²SCAN+rVV10", "program": "dft", "known_error": "Its classing of a given order agreed with a second analysis for all 137 antiferromagnets in our tests, so it is as sure as the calculated order and structure."}, "notes": ["In the calculated order, spins are opposed in all of the Tc–Tc pairs at 6.58 Å and in none at 7.88 Å. The real crystal's pattern can be another.", "The values leave out spin–orbit coupling.", "The remaining notes are on the crystal's structure and ground state.", "Without a U, the gap in r²SCAN+rVV10 of a compound with moments on an open d shell can be several times too narrow.", "r²SCAN+rVV10 can choose the wrong magnetic order, or give one to a crystal that really has none."], "structure": {"cell": {"a": 10.541, "b": 7.883, "c": 7.901, "beta": 92.98}, "sites": [["Tl", "2a", 0, 0, 0], ["Tc", "2c", 0, 0, 0.5], ["H", "4i", 0.2679, 0, 0.7872], ["Br", "4i", 0.2384, 0, 0.5217], ["Br", "4i", 0.2898, 0, 0.9766], ["Br", "8j", 0.0023, 0.2267, 0.2782]], "relaxed_in": "r²SCAN+rVV10", "starting_structure": "a calculated one from the Alexandria database"}, "values": {"is_altermagnet": false, "largest_spin_moment_within_a_sphere_μB": 1.81}, "ground_state": {"method": "r²SCAN+rVV10", "program": "dft", "energy_above_hull_meV_per_atom": 25, "magnetic_order": "antiferromagnetic"}, "notes_on_the_results": {"notes": ["It isn't an altermagnet, since a translation takes one spin's atoms to the other's, which makes the two spins' bands the same at every k-point. None of the orders that were searched is one.", "The remaining notes are on the crystal's structure and ground state.", "The crystal's relaxation began in space group P-1 with 12 atoms in the primitive cell, and ended within 0.03 Å of the higher symmetry of space group C2/m."]}}